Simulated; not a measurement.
{"formula": "Rb2O", "space_group": "Fm-3m", "property": "lattice thermal conductivity", "of": {"temperature_K": 300}, "method": {"name": "the phonons' Boltzmann equation with three-phonon, four-phonon and isotope scattering, and wave-like tunnelling between branches, on forces from r²SCAN+rVV10", "program": "The DFT code, phono3py 4.13 and FourPhonon 1.3, with our own scripts for the force constants", "known_error": "In our test of r²SCAN near 300 K on 7 crystals with such strongly damped phonons, it was typically a factor of 1.4 from the measured value, and mostly too low."}, "notes": ["The conductivity is a mean over directions, for the perfect lattice as it is at 0 K, whether or not that survives to this temperature.", "The force constants were fitted to the forces in 70 randomly displaced supercells, with Born charges found by perturbation theory with r²SCAN.", "The strongest bonds set the cubic forces' share, which says little of a loosely held atom.", "The carriers' medians are weighted by the heat that each mode carries, and that of the free path needn't be the product of the other two. These medians follow whichever modes still carry the heat, so more scattering can raise them.", "Branches are counted from the lowest at each wavevector.", "The phonons' mesh has 4,913 wavevectors, and a listed mode's share of the heat is that of all its equivalent wavevectors together. The modes nearest Γ also stand for the longer waves that the mesh misses, so their shares, and those of the lowest frequencies, depend on the mesh. The four-phonon rates are sampled at random, so the lifetime and share of a mode that is scattered mostly that way can be far off.", "Tunnelling between branches is in the conductivity, and is left out of the shares of the heat and of the medians.", "Wavevectors q are in the reciprocal axes of the conventional cell.", "The remaining notes are on the crystal's structure and ground state.", "The gap in r²SCAN+rVV10 is typically 20 to 30% too narrow, by our tests."], "caution": "Some of these results are doubtful; see the notes after them.", "values": {"conductivity_W_per_m_K": 3.2, "isotopically_pure_conductivity_W_per_m_K": 3.2, "conductivity_in_100_nm_grains_W_per_m_K": 2.8, "frequency_below_which_heat_is_carried_in_100_nm_grains_cm-1": {"50%": 59, "90%": 110}, "percent_of_heat_by_the_lowest_three_branches_in_100_nm_grains": 81, "lattice_thermal_diffusivity_mm2_per_s": 2.0, "isochoric_heat_capacity_MJ_per_m3_K": 1.59, "heat_carriers": {"median_free_path_nm": 6.8, "median_speed_km_per_s": 2.3, "median_lifetime_ps": 3.0, "percent_of_heat_capacity_that_carries_half_the_heat": 7.0}, "frequency_below_which_heat_is_carried_cm-1": {"50%": 56, "90%": 108}, "percent_of_heat_by_frequency_cm-1": {"0 to 20": 8, "20 to 40": 20, "40 to 60": 29, "60 to 80": 21, "80 to 100": 9, "100 to 120": 7, "120 to 140": 3, "over 140": 4}, "percent_of_heat_by_branch": {"1": 22, "2": 32, "3": 29, "4": 8, "5": 3, "6": 2, "7 to 9": 4}, "modes_that_carry_the_most_heat": [{"branch": 3, "at": "q = (1/17, 1/17, 1/17)", "equivalent_wavevectors": 8, "frequency_cm-1": 15, "speed_km_per_s": 3.0, "lifetime_ps": 45, "percent_of_heat": 2.2}, {"branch": 3, "at": "q = (3/17, 1/17, 1/17)", "equivalent_wavevectors": 24, "frequency_cm-1": 36, "speed_km_per_s": 3.9, "lifetime_ps": 12, "percent_of_heat": 1.9}, {"branch": 3, "at": "q = (2/17, 0, 0)", "equivalent_wavevectors": 6, "frequency_cm-1": 24, "speed_km_per_s": 4.0, "lifetime_ps": 27, "percent_of_heat": 1.6}, {"branch": 2, "at": "q = (5/17, 3/17, 1/17)", "equivalent_wavevectors": 48, "frequency_cm-1": 37, "speed_km_per_s": 3.0, "lifetime_ps": 7.5, "percent_of_heat": 1.4}, {"branch": 3, "at": "q = (2/17, 2/17, 0)", "equivalent_wavevectors": 12, "frequency_cm-1": 27, "speed_km_per_s": 3.2, "lifetime_ps": 18, "percent_of_heat": 1.2}, {"branch": 2, "at": "q = (3/17, 1/17, 1/17)", "equivalent_wavevectors": 24, "frequency_cm-1": 17, "speed_km_per_s": 2.5, "lifetime_ps": 16, "percent_of_heat": 1.1}, {"branch": 2, "at": "q = (4/17, 2/17, 0)", "equivalent_wavevectors": 24, "frequency_cm-1": 26, "speed_km_per_s": 3.1, "lifetime_ps": 11, "percent_of_heat": 1.1}, {"branch": 1, "at": "q = (1/17, 1/17, 1/17)", "equivalent_wavevectors": 8, "frequency_cm-1": 11, "speed_km_per_s": 2.2, "lifetime_ps": 38, "percent_of_heat": 1.0}], "heat_capacity_weighted_anharmonic_linewidth_percent_of_frequency": 7.1, "cubic_forces_at_classical_thermal_displacements_percent_of_harmonic": 24, "four_phonon_percent_of_heat_carrying_phonons_scattering": 20, "tunnelling_percent_of_conductivity": 7}, "structure": {"cell": {"a": 6.691}, "sites": [["Rb", "8c", 0.25, 0.25, 0.25], ["O", "4a", 0, 0, 0]], "relaxed_in": "r²SCAN+rVV10", "starting_structure": "a measured one from the Crystallography Open Database"}, "ground_state": {"method": "r²SCAN+rVV10", "program": "dft", "energy_above_hull_meV_per_atom": 0, "magnetic_order": "none"}, "notes_on_the_results": {"notes": ["The conductivity would be 25% higher without four-phonon scattering, and 2% lower in the relaxation-time approximation.", "Our own correction for the longest sound waves, which phono3py's mesh samples poorly, gives 3% of the conductivity.", "The grains' walls are taken to scatter every phonon. The conductivity in grains includes 0.22 W/(m K) of tunnelling, which was calculated again with the walls' scattering added to the modes' widths.", "Tunnelling isn't calculated again for the mean values without four-phonon scattering and with one isotope of each element, but is held at 0.23 W/(m K).", "By the fitted force constants, the lowest optical mode at Γ is 113 cm⁻¹, with 100% of its kinetic energy on Rb; and the lowest mode of the waves that double the cell, at X, is 33 cm⁻¹, moving the atoms mostly along the wavevector, with 100% of its kinetic energy on Rb. Under 40 cm⁻¹ the fit can be off by tens of cm⁻¹, and can hide a weak instability. A mode can be low because its atoms are heavy, so these shares needn't show which atom is held most loosely.", "At 300 K its phonons are strongly damped. Heat then also shifts their frequencies, which is left out, and can change the value by a third or more.", "A separate calculation of its harmonic spectrum, by frozen waves, found no imaginary mode at its own wavevectors."]}, "run_times": {"this_property": ["Drawing of randomly displaced supercells: 1 s on 4 vCPUs (AMD EPYC).", "r²SCAN+rVV10 single point, 52 runs: from 10 s (18 atoms, 12 k-points) to 21 s (30 atoms, 2×2×2 k-mesh) on 4 vCPUs (AMD EPYC), summing to 14 min.", "r²SCAN+rVV10 single point, 22 runs: from 6 s (27 atoms, 12 k-points) to 19 s (30 atoms, 30 k-points) on 16 vCPUs (AMD EPYC), summing to 3.8 min.", "r²SCAN DFPT permittivity and Born charges with their ground state (3 atoms, 6×6×6 k-mesh, further k-points of its own for the field's response): 7 s on 4 vCPUs (AMD EPYC).", "phono3py and FourPhonon, phonon Boltzmann transport with three-phonon scattering and randomly sampled four-phonon processes, after a fit of force constants to given forces (3 atoms, 4,913 three-phonon q-points): 74 s on 16 vCPUs (AMD EPYC).", "Together these used 2.3 vCPU-hours."]}}